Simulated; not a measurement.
{"material": "amorphous Zr₈₁Hf₁₉ oxide", "family": "amorphous high-κ oxides", "design": {"base": "Zr", "second": "Hf", "second_percent": 19, "third": null, "third_percent": 0, "fourth": null, "fourth_percent": 0, "nitrogen": 0}, "nominal_atomic_percent": {"Hf": 6.33, "O": 66.67, "Zr": 27.0}, "method": "One cell of this glass, which learned potentials quenched from the melt and DFT then relaxed. One cell's values scatter about the glass's. Springs kept the hot anions from pairing. So fast a quench leaves more disorder than a real glass has, and the composition may really crystallise or unmix. VASP then calculated the cells in r²SCAN+rVV10 at one k-point, without spin. A cell counts as relaxed if no force is over 0.15 eV/Å. A learned potential proposes how the ions follow a strain or a field, and directions in which it slides are pinned. That can leave one cell's modulus a fifth too high. The moduli are Voigt's averages, an upper bound. Neighbours are counted within 1.32 times the cation's usual distance to its three nearest anions, and their means are over the cations. The mean bond length averages each kind of bond's median. The formation energy is from the elements' crystals and molecules, whose runs had their own cutoff and k-meshes, with no correction. The electrons' responses are plain r²SCAN's. The spectrum is of independent electrons on a finer mesh, with the empty bands raised by HSE06's shift. Tauc's line is fitted where α is 30,000 to 200,000 per cm, and no gap is given where it ends well below the cells' lowest transitions. The index is at 633 nm, from ε∞ in a finite field, with that spectrum's dispersion.", "check_against_measurements": {"summary": "Against measurements on dense films and bulk glasses of oxides and oxynitrides, this method's mean error, and its root-mean-square error in a change, were: density 1% low and 5% (45 cases); Young's modulus 18% low and 21% (29 cases); index 1% high and 3% (34 cases); dielectric constant κ 3% low and 37% (76 cases); Tauc gap 13% low and 23% (31 cases, and 1 with no value). Over amorphous materials of all sorts, they were 1% high and 2% for 50 bond lengths, and 1% high and 13% for 53 coordination numbers. No formation energy or thermal conductivity was compared.", "properties": {"density": {"bar": "met", "least_change_taken_as_resolved": "12%"}, "Young's modulus": {"bar": "missed, with an error in a change of 21% (23% among films), against a bar of 11% and 64% for predicting no change", "least_change_taken_as_resolved": "26%"}, "refractive index": {"bar": "missed, with an error in a change of 4.1% among films, against a bar of 3.5% and 19% for predicting no change", "least_change_taken_as_resolved": "7%"}, "dielectric constant κ": {"bar": "missed, with an error in a change of 37% (45% among films), against a bar of 15% and 90% for predicting no change", "least_change_taken_as_resolved": "57%"}, "Tauc gap": {"bar": "missed, with an error in a change of 23%, against a bar of 9% and 39% for predicting no change", "least_change_taken_as_resolved": "26%"}, "mean bond length": {"bar": "missed, with an error in a change of 2.7% among films, against a bar of 2% and 22% for predicting no change", "least_change_taken_as_resolved": "4%"}, "mean coordination number": {"bar": "missed, with an error in a change of 13% (15% among films), against a bar of 10% and 69% for predicting no change", "least_change_taken_as_resolved": "17%"}}}, "known_limit": "In the comparison with measurements, five of nine films with much La or Zr had a calculated κ of 1.6 to 1.8 times the measured one, though two of LaLuO₃ had a third too little. So a rise in κ that comes from adding either may not be real.", "atoms_in_the_cell": {"Hf": 6, "O": 66, "Zr": 27}, "density_g_per_cm3": 6.408, "youngs_modulus_gpa": 137.977, "mean_coordination": 6.515, "mean_bond_length_angstrom": 2.12, "formation_energy_ev_per_atom": -3.677, "bulk_modulus_gpa": 140.141, "shear_modulus_gpa": 51.642, "failures": [], "structure_from_the_learned_potential": {"cubic_cell_side_angstrom": 10.624, "positions_angstrom": {"Hf": [[10.498, 7.172, 8.863], [5.736, 4.131, 2.54], [5.559, 9.392, 9.678], [7.369, 9.515, 6.742], [10.248, 0.513, 2.373], [7.418, 6.404, 8.018]], "O": [[4.032, 7.794, 3.375], [7.023, 5.218, 6.382], [9.368, 4.207, 7.705], [3.903, 0.25, 10.357], [2.992, 5.452, 2.628], [1.326, 2.85, 7.953], [6.412, 0.6, 0.11], [7.096, 10.271, 2.889], [1.492, 8.138, 8.139], [4.207, 2.61, 9.355], [8.862, 6.892, 1.528], [6.341, 10.614, 5.289], [3.7, 10.107, 5.135], [3.797, 2.789, 6.619], [7.085, 8.505, 10.591], [6.714, 7.745, 2.926], [4.358, 10.509, 2.602], [3.376, 7.57, 6.245], [5.456, 5.215, 4.232], [9.224, 6.997, 7.2], [1.282, 0.219, 0.005], [8.296, 3.188, 4.756], [2.99, 4.961, 5.564], [6.604, 8.15, 8.101], [2.813, 2.874, 3.942], [8.404, 1.097, 6.426], [0.929, 6.746, 5.574], [9.676, 1.794, 9.428], [4.568, 8.671, 0.753], [7.689, 4.793, 2.644], [1.165, 7.354, 3.236], [0.207, 3.927, 5.013], [2.126, 7.94, 0.939], [6.984, 2.498, 8.643], [9.171, 6.346, 4.556], [9.148, 9.741, 7.95], [9.034, 0.073, 0.707], [8.714, 6.389, 9.557], [8.976, 9.255, 5.463], [4.139, 3.58, 1.268], [0.483, 2.361, 2.566], [1.398, 1.235, 5.459], [9.588, 0.729, 4.206], [9.05, 3.907, 0.13], [3.502, 5.964, 10.146], [6.114, 2.696, 6.154], [5.839, 2.199, 3.076], [6.13, 10.566, 8.036], [3.463, 0.532, 7.817], [0.953, 5.521, 7.928], [5.653, 5.728, 1.14], [0.973, 9.327, 5.634], [6.446, 3.26, 0.646], [4.534, 5.24, 7.894], [0.315, 4.928, 2.225], [0.511, 5.852, 10.335], [10.333, 8.463, 10.409], [1.488, 10.305, 2.808], [0.949, 0.18, 7.991], [2.9, 1.54, 1.757], [6.524, 7.99, 5.473], [9.849, 9.001, 2.636], [6.6, 5.221, 9.421], [8.575, 2.066, 2.234], [1.594, 3.154, 10.553], [3.973, 8.498, 8.606]], "Zr": [[7.98, 8.843, 1.641], [10.377, 8.137, 4.509], [4.848, 4.461, 9.988], [3.067, 6.768, 8.16], [0.139, 3.96, 9.385], [0.301, 6.981, 1.427], [2.787, 0.832, 3.844], [4.916, 4.424, 6.097], [7.808, 5.453, 0.518], [9.592, 3.69, 3.175], [7.976, 2.984, 6.937], [10.173, 10.351, 9.559], [2.782, 9.869, 1.136], [2.101, 3.565, 2.011], [5.2, 1.687, 7.765], [10.225, 5.455, 6.214], [10.291, 0.156, 6.252], [7.531, 1.298, 4.182], [1.93, 3.125, 5.931], [7.162, 6.428, 4.389], [4.92, 1.538, 1.17], [8.028, 1.978, 0.048], [2.279, 1.481, 9.253], [2.682, 6.635, 4.435], [2.692, 9.507, 6.894], [3.921, 6.905, 1.406], [5.486, 9.276, 3.917]]}}, "structure_relaxed_by_dft": {"cubic_cell_side_angstrom": 10.595, "positions_angstrom": {"Hf": [[10.355, 7.418, 8.697], [5.425, 4.237, 2.53], [5.588, 9.326, 9.62], [7.432, 9.433, 6.695], [10.215, 0.528, 2.459], [7.408, 6.328, 7.987]], "O": [[4.044, 7.766, 3.337], [6.963, 5.306, 6.302], [9.318, 4.151, 7.724], [3.917, 0.316, 10.292], [3.231, 5.322, 2.632], [1.348, 3.035, 7.883], [6.397, 0.582, 0.191], [7.078, 10.306, 2.898], [1.549, 8.174, 8.112], [4.007, 2.666, 9.128], [8.842, 6.877, 1.515], [6.377, 10.595, 5.315], [3.776, 10.054, 5.092], [3.913, 2.605, 6.323], [7.119, 8.46, 10.558], [6.733, 7.746, 2.904], [4.35, 10.49, 2.567], [3.434, 7.464, 6.218], [5.372, 5.273, 4.278], [9.128, 6.929, 7.042], [1.217, 0.261, 10.549], [8.431, 3.182, 4.9], [3.05, 4.891, 5.626], [6.64, 8.104, 8.077], [2.783, 2.88, 3.845], [8.462, 0.855, 6.582], [0.952, 6.615, 5.526], [9.083, 1.668, 9.158], [4.582, 8.683, 0.72], [7.525, 4.813, 2.706], [1.267, 7.284, 3.189], [0.319, 3.92, 4.941], [2.133, 7.991, 0.894], [6.636, 2.661, 8.791], [9.191, 6.181, 4.45], [9.316, 9.311, 8.012], [9.029, 0.179, 0.786], [8.843, 6.222, 9.464], [9.041, 9.149, 5.432], [4.034, 3.508, 1.128], [0.399, 2.392, 2.552], [1.447, 1.191, 5.408], [9.53, 0.742, 4.262], [9.024, 3.893, 0.188], [3.515, 5.901, 10.089], [6.32, 2.589, 6.242], [5.717, 2.307, 3.178], [6.211, 10.549, 8.047], [3.364, 0.468, 7.783], [0.844, 5.648, 7.886], [5.611, 5.752, 1.137], [1.066, 9.218, 5.611], [6.345, 3.279, 0.742], [4.552, 5.167, 7.852], [0.374, 4.945, 2.171], [0.667, 6.034, 10.265], [10.24, 8.52, 10.414], [1.484, 10.299, 2.811], [0.73, 0.447, 7.991], [2.837, 1.505, 1.712], [6.525, 8.012, 5.421], [9.855, 8.945, 2.643], [6.592, 5.293, 9.469], [8.458, 2.134, 2.357], [1.43, 3.157, 10.494], [4.026, 8.397, 8.558]], "Zr": [[7.974, 8.866, 1.661], [10.419, 8.003, 4.495], [4.87, 4.357, 9.89], [3.021, 6.677, 8.187], [0.122, 4.27, 9.403], [0.307, 7.055, 1.383], [2.831, 0.838, 3.812], [5.033, 4.338, 6.088], [7.763, 5.466, 0.579], [9.526, 3.776, 3.215], [8.067, 2.635, 7.376], [10.046, 10.405, 9.541], [2.755, 9.92, 1.065], [2.025, 3.554, 1.962], [5.096, 1.601, 7.709], [10.157, 5.334, 6.19], [10.365, 0.115, 6.14], [7.435, 1.462, 4.264], [1.978, 3.117, 5.885], [7.156, 6.368, 4.361], [4.904, 1.507, 1.243], [7.915, 2.005, 0.221], [2.177, 1.562, 9.167], [2.767, 6.537, 4.425], [2.816, 9.362, 6.801], [3.898, 6.948, 1.361], [5.534, 9.26, 3.915]]}}, "run_times": ["melt and quench on the learned potential PET-MAD-S 1.6 (with VASP's single points, to correct its pressure), 3 runs (99 atoms): 5,859 to 12,877 s each on 4 vCPUs (AMD EPYC).", "r²SCAN+rVV10 relaxation in VASP, 6 runs (99 to 102 atoms): 316 to 995 s each on 16 vCPUs (AMD EPYC, Intel Xeon).", "r²SCAN response to a field in VASP, 4 runs (99 to 102 atoms): 1,379 to 2,149 s each on 16 vCPUs (AMD EPYC, Intel Xeon).", "r²SCAN+rVV10 force constants in VASP, 4 runs (99 to 102 atoms): 480 to 807 s each on 16 vCPUs (AMD EPYC, Intel Xeon).", "r²SCAN+rVV10 elastic constants in VASP, 6 runs (99 to 102 atoms): 892 to 1,606 s each on 16 vCPUs (AMD EPYC, Intel Xeon).", "HSE06 levels in VASP, 4 runs (99 to 102 atoms): 186 to 292 s each on 16 vCPUs (AMD EPYC, Intel Xeon).", "r²SCAN optical spectrum in VASP, 4 runs (99 to 102 atoms): 581 to 999 s each on 16 vCPUs (AMD EPYC, Intel Xeon).", "melt and quench on the learned potential PET-MAD-S 1.6, 3 runs (99 to 102 atoms): 3,690 to 4,208 s each on 4 vCPUs (Intel Xeon)."]}